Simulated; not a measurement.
{"formula": "Mg2FeRh3", "space_group": "P4/mmm", "property": "magnetic ground state among collinear orders", "method": {"name": "r²SCAN", "program": "dft", "known_error": "On metals of V to Ni other than oxides and halides in our tests, it told rightly whether a magnet has a net moment or is an antiferromagnet in 82 of 96, made strong magnets' net moments 14% too large on average, and gave moments to 13 of 22 that have no magnetic order. Its competing phases and elements may have used any of our builds. Put on one zero, their energies agreed within 0.13 meV per atom in nine of ten, but about one magnetic run in fifty ended in another state."}, "notes": ["The moments are spins alone, and a site's is that within a sphere whose radius is about 0.4 of its atom's shortest bond.", "A label such as Rh2 counts that element's sites, in the structure's order.", "r²SCAN puts the magnetic metals Cr, Fe and Co too low in energy beside many of their compounds, so one that has been made can seem unstable, most of all where that element is among its competing phases.", "Plain r²SCAN's moments in the antiferromagnetic metals that we tested were about right where the measured ones are large, but 1 to 2 μB too high where those are about 2 μB or less. Plain r²SCAN also gives moments, small or large, to many metals that have no magnetic order."], "caution": "Some of these results are doubtful; see the notes after them.", "values": {"magnetic_order": "antiferromagnetic", "kind_of_order_is_decided_in_this_method": true, "net_moment_μB_per_formula_unit": 0.0, "site_moments_μB": {"Fe": [3.46, -3.46], "Rh2": [0.68, -0.68]}, "list_of_orders": [{"order": "the ground state's order (spins opposed in none of the Fe–Fe pairs at 3.05 Å, none at 4.31 Å and all at 9.23 Å)", "energy_meV_per_magnetic_atom": -44}, {"order": "parallel spins", "energy_meV_per_magnetic_atom": 0}, {"order": "spins opposed in half of the Fe–Fe pairs at 3.05 Å, half at 4.31 Å and none at 9.23 Å", "energy_meV_per_magnetic_atom": 134}, {"order": "spins opposed in half of the Fe–Fe pairs at 3.05 Å, all at 4.31 Å and all at 9.23 Å", "energy_meV_per_magnetic_atom": 186}, {"order": "spins opposed in all of the Fe–Fe pairs at 3.05 Å, none at 4.31 Å and all at 9.23 Å", "energy_meV_per_magnetic_atom": 219}]}, "structure": {"cell": {"a": 3.056, "c": 9.166}, "sites": [["Mg", "2g", 0, 0, 0.3322], ["Fe", "1a", 0, 0, 0], ["Rh", "1d", 0.5, 0.5, 0.5], ["Rh", "2h", 0.5, 0.5, 0.1548]], "relaxed_in": "r²SCAN", "starting_structure": "a calculated one from the Alexandria database"}, "ground_state": {"method": "r²SCAN", "program": "dft", "energy_above_hull_meV_per_atom": 1}, "notes_on_the_results": {"notes": ["By their coarse meshes of k-points, the list's energies can be several meV off.", "Spins are parallel out to 8.64 Å, and opposed in 1/3 of the Fe–Fe pairs at 9.17 Å and in half at 9.66 Å. The spins form alternating (001) layers, 9.2 Å apart.", "This is the lowest state found from nine collinear starts. The list's distances and energies, per Fe, are from rougher runs with fewer k-points, on the structure relaxed from parallel spins. With the two compared states relaxed and with the full k-points, this state lies 50 meV per Fe below parallel spins. The list leaves out further states, from +206 up."]}}